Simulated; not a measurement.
{"formula": "Ba5Gd8Zn4O21", "space_group": "I4/m", "property": "band gap", "method": {"name": "HSE06, without phonons or spin–orbit coupling", "program": "dft", "known_error": "In our tests on crystals other than halides to which it gave 4 to 6 eV, HSE06 missed 14 measured band gaps by 0.4 eV on average, nearly always too narrow, and 28 edges of absorption by as much, either way."}, "notes": ["HSE06 with spin–orbit coupling isn't set up here for magnets.", "Coordinates of k are in the reciprocal axes of the conventional cell.", "The remaining notes are on the crystal's structure and ground state.", "r²SCAN can choose the wrong magnetic order, or give one to a crystal that really has none."], "caution": "The crystal's structure or ground state is in some doubt; see the notes after the results.", "structure": {"cell": {"a": 13.901, "c": 5.763}, "sites": [["Ba", "2a", 0, 0, 0], ["Ba", "8h", 0.1383, 0.4663, 0], ["Gd", "8h", 0.167, 0.7525, 0], ["Gd", "8h", 0.3566, 0.5886, 0], ["Zn", "8h", 0.041, 0.2525, 0], ["O", "2b", 0, 0, 0.5], ["O", "8h", 0.0342, 0.6268, 0], ["O", "16i", 0.0465, 0.8214, 0.2474], ["O", "16i", 0.1467, 0.2599, 0.2446]], "relaxed_in": "r²SCAN", "starting_structure": "a measured one from the Crystallography Open Database"}, "values": {"band_gap_eV": 4.74, "gap_type": "indirect, but nearly direct", "valence_top_at": "zone-boundary point k = (1, 0, 0)", "conduction_bottom_at": "zone-boundary point k = (0.5, 0.5, 0)", "least_direct_gap_eV": 4.77, "least_direct_gap_at": "zone-boundary point k = (0.5, 0.5, 0)", "band_gap_with_spin_orbit_eV": null}, "ground_state": {"method": "r²SCAN", "program": "dft", "energy_above_hull_meV_per_atom": 0, "band_gap_eV": 3.63, "magnetic_order": "antiferromagnetic", "kind_of_order_is_decided_in_this_method": false}, "notes_on_the_results": {"notes": ["The remaining notes are on the crystal's structure and ground state.", "The magnetic order is undecided, since the lowest states are too close to rank with confidence."]}, "run_times": {"this_property": ["HSE06 single point (38 atoms, 24 k-points, spin-polarised): 1.8 min on 32 vCPUs (AMD EPYC)."]}}